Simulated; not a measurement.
{"formula": "LiMgCl3", "space_group": "C2/m", "property": "relaxed structure and formation energy", "method": {"name": "r²SCAN", "program": "dft", "known_error": "On oxides and halides in our tests, it missed measured formation enthalpies by 0.07 eV per atom and volumes by 1% on average. Its competing phases and elements may have used any of our builds. Put on one zero, their energies agreed within 0.13 meV per atom in nine of ten, but about one magnetic run in fifty ended in another state."}, "notes": ["A learned potential took the relaxation's first steps, and DFT finished it. No distortion of lower symmetry was looked for, except any that an order of spins or orbitals brings, so the crystal may be unstable against one.", "The hull is built from a list of measured and predicted phases of these elements, in the same method. Most of those were relaxed by a learned potential and then loosely by DFT, which in a few left the potential's cell as it was.", "A label such as Cl1 counts that element's sites, in the structure's order.", "The formation energy is relative to bcc Li, hcp Mg and Cl₂ molecules.", "The gap of a halide in r²SCAN is typically 25 to 35% too narrow, by our tests."], "caution": "Some of these results are doubtful; see the notes after them.", "values": {"formation_energy_eV_per_atom": -2.109, "energy_above_hull_meV_per_atom": 21, "cohesive_energy_eV_per_atom": 3.55, "band_gap_eV": 6.48, "gap_is_direct": false, "least_direct_gap_eV": 6.5, "density_g_per_cm3": 2.23, "volume_Å3_per_atom": 20.53, "magnetic_order": "none", "dimensions_of_bonding": 3, "is_polar": false, "nearest_neighbours_Å": {"Mg–Cl": 2.49, "Li–Cl": 2.52}, "neighbours": {"Li": "6 Cl (2 at 2.52, 2 at 2.60 and 2 at 2.61 Å) [LiCl₆ octahedron, angles 85 to 94°]", "Mg": "6 Cl (2 at 2.49, 2 at 2.50 and 2 at 2.52 Å) [MgCl₆ octahedron, angles 86 to 94°]", "Cl1": "2 Mg at 2.50 Å and 2 Li at 2.61 Å", "Cl2": "2 Mg at 2.49 and 2.52 Å and 2 Li at 2.52 and 2.60 Å"}, "shortest_distances_of_other_pairs_Å": {"Li–Li": 3.58, "Mg–Mg": 3.61, "Li–Mg": 3.64}, "lowest_mixture_of_other_formulas": [{"formula": "Li2MgCl4", "space_group": "Imma", "share_of_atoms": 0.7, "formation_energy_eV_per_atom": -2.116, "structure_is_from": "the Materials Project"}, {"formula": "MgCl2", "space_group": "R-3m", "share_of_atoms": 0.3, "formation_energy_eV_per_atom": -2.164, "structure_is_from": "the Materials Project"}], "energy_above_that_mixture_meV_per_atom": 21}, "structure": {"cell": {"a": 6.255, "b": 11.084, "c": 6.264, "beta": 108.98}, "sites": [["Li", "4g", 0, 0.1614, 0], ["Mg", "4h", 0, 0.3369, 0.5], ["Cl", "4i", 0.2644, 0, 0.2598], ["Cl", "8j", 0.2472, 0.3173, 0.2553]], "relaxed_in": "r²SCAN", "before_relaxation": {"source": "a calculated one from the Alexandria database", "space_group": "C2/m", "cell": {"a": 6.317, "b": 11.274, "c": 6.333, "beta": 109.31}, "sites": [["Li", "4g", 0, 0.1613, 0], ["Mg", "4h", 0, 0.3379, 0.5], ["Cl", "4i", 0.2653, 0, 0.261], ["Cl", "8j", 0.2459, 0.3144, 0.2554]]}}, "notes_on_the_results": {"notes": ["Through its 6 Cl, Li shares edges with 3 Li and 4 Mg, and corners with 4 Mg. Through its 6 Cl, Mg shares edges with 4 Li and 3 Mg, and corners with 4 Li.", "Learned potentials relaxed some other structures of this formula and put them higher, and DFT didn't calculate them, so one may still be lower. The nearest are in space groups Pnma and P6_3/mmc, and are estimated to lie about 35 and 245 meV per atom higher.", "The relaxed crystal is itself among the listed phases, one from Alexandria.", "No moments survive from a start with parallel spins.", "The band gap is indirect, from the zone-boundary point k = (0, 1, 0) to Γ. The least direct gap lies at Γ. Here k is in the reciprocal axes of the conventional cell."]}, "run_times": {"relaxation_and_ground_state": ["The learned potential PET-MAD, first guess at the structure, which DFT may not use (10 atoms): 14 s on 4 vCPUs (AMD EPYC).", "r²SCAN single point, 2 runs (10 atoms): 9 s (48 k-points, spin-polarised) and 12 s (192 k-points) on 4 vCPUs (Intel Xeon).", "r²SCAN relaxation (10 atoms, 48 k-points, 3 steps): 16 s on 4 vCPUs (Intel Xeon).", "r²SCAN single point with band energies (10 atoms, 48 k-points, bands at 118 k-points): 8 s on 16 vCPUs (Intel Xeon).", "r²SCAN single point with band energies (10 atoms, 48 k-points, bands at 37 k-points): 12 s on 4 vCPUs (Intel Xeon).", "Together these used 6.3 vCPU-minutes."]}}